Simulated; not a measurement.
{"formula": "BaB2Se4", "space_group": "Cccm", "property": "point defect", "of": {"defect": "Cr on Ba's site"}, "method": {"name": "r²SCAN+rVV10 supercell at one k-point, searched from several starting structures in PBEsol, corrected for its size, and set against HSE06's band edges", "program": "VASP 6.6.1, with our DFT code for the band edges and the permittivity, and pydefect 0.10.1 for the correction", "known_error": "Twenty-nine levels of Ti to Cu, nearly all in tetrahedral semiconductors, were 0.2 eV from measured ones on average, but both in gaps of over 3.5 eV were 0.8 too high; formation energies were 0.5 eV off for Schottky and Frenkel pairs, nearly all in halides, and a like calculation of neutral oxygen vacancies was 0.8 eV off."}, "notes": ["Charges from +4 to −2 were calculated, in a supercell of 56 atoms whose images lie 11.1 Å apart. There, at one mean-value k-point, away from Γ, VASP relaxed 43 defect structures with PBEsol, and then, with r²SCAN+rVV10, the best at each charge that the defect held. A relaxation stops, often at its first step in the second functional, once it is predicted to gain under 4 meV more in the first or 8 meV in the second, and that gain is counted. One that runs out of steps may have up to 50 meV left. The size correction (after Kumagai and Oba) uses a static permittivity of 7.5 to 9.9 by axis.", "Only the nearest neighbours are listed, so longer bonds may be left out.", "The remaining notes are on the crystal's structure and ground state.", "The crystal lies 16 meV per atom above another structure of this formula, one built by analogy with a form of BaB₂S₄, in space group Cc.", "The gap in r²SCAN+rVV10 is typically 20 to 30% too narrow, by our tests."], "caution": "Some of these results are doubtful; see the notes after them.", "structure": {"cell": {"a": 5.542, "b": 11.079, "c": 11.089}, "sites": [["Ba", "4a", 0, 0, 0.25], ["B", "8l", 0.0002, 0.2517, 0], ["Se", "8k", 0.25, 0.25, 0.1393], ["Se", "8l", 0.2495, 0.8894, 0]], "relaxed_in": "r²SCAN+rVV10", "starting_structure": "a calculated one, made by putting other elements into a structure from the Materials Project or the Crystallography Open Database and relaxing it with the learned potential PET-OMat"}, "values": {"stable_charges": null, "transition_levels": null, "formation_energy_with_fermi_level_at_valence_band_top_eV": null, "formation_energy_with_fermi_level_in_mid_gap_eV": null}, "ground_state": {"method": "r²SCAN+rVV10", "program": "our DFT code", "energy_above_hull_meV_per_atom": 16, "magnetic_order": "none"}, "notes_on_the_results": {"notes": ["The band edges are HSE06's, by our DFT code, 2.5 eV apart. Aligned by the mean electrostatic potential, HSE06's valence-band top lies 0.30 eV below r²SCAN+rVV10's, and its conduction-band bottom 0.36 eV above r²SCAN+rVV10's, whose gap is 1.87 eV with the supercell's settings. Unless it is said below, a deep level stays put while those edges move, so its depth changes by that edge's shift.", "The defect's levels aren't settled, since at a charge of +4 the whole cell rearranged. Started from the same rearrangement, the perfect supercell gains nothing that matters in PBEsol, so the rearrangement is the defect's own, and reaches too far for this cell.", "The study goes on without counting those runs of the defect, so none of the numbers below is settled. As the Fermi level rises through the gap, the defect's charge goes from 0 to −1. (0/−1) lies 2.06 eV above the valence-band top and 0.48 eV below the conduction-band bottom.", "At a charge of 0, with four unpaired electrons and 93% of the atoms' spin on one Cr, it has 4 Se at 2.71 Å and 4 B at 4.00 Å, where Ba had 8 Se at 3.33 Å and 4 B at 3.93 Å (of which 4 Se are now 4.00 to 4.03 Å away), and lies 1.3 Å off the site. At a charge of −1, with five unpaired electrons and 96% of the atoms' spin on one Cr, it has 4 Se at 2.85 Å and 4 B at 4.01 to 4.05 Å, where Ba had 8 Se at 3.33 Å and 4 B at 3.93 Å (of which 4 Se are now 3.93 to 4.00 Å away), and lies 1.2 Å off the site.", "Formation energy, not settled: 1.96 eV with the Fermi level in mid-gap (1.96 eV at the valence-band top and 1.47 eV at the conduction-band bottom), under the conditions of growth that favour the defect most, with chemical potentials, counted from the elements at 0 K, of −1.89 eV for Cr and −4.84 eV for Ba, in equilibrium with solid BSe from our own calculations, solid Ba₂B₄Se₁₃ from the Materials Project, solid Ba₇B₄Se₁₃ from the Materials Project and solid Cr₂Se₃ from the Materials Project. These energies put the crystal 13 meV per atom above its competing phases of other formulas, which is within the functional's error, so it is taken as level with them, which narrows the chemical potentials' range or fixes them.", "At a charge of −1 the defect can capture a hole from the valence-band top, which frees 2.06 eV. Its luminescence isn't settled, since its levels aren't, so these numbers are only for information. The atoms then move, by 4.4 amu^½ Å in mass-weighted distance, and give 0.36 eV to phonons, so the emission peaks at 1.70 eV. Of that relaxation, 0.11 eV is the correction for the cell's size, mostly for the ions' polarisation beyond it. The motion and its forces are only those within the cell. By the forces that set off that motion, the phonons' mean energy is 30 meV, and so the Huang–Rhys factor is 12. That makes the band 0.25 eV wide at half its height in the cold, and 0.34 eV at 300 K. The two states' parabolas cross 2.0 eV up, which is the classical barrier to capture without light. Any error in HSE06's gap passes into these energies.", "At a charge of +4 and 0 at least one starting structure didn't settle, or rearranged the whole cell, and is left out. Where Cr has a partly filled d or f shell, its levels are less sure, since r²SCAN misplaces such a shell.", "These further numbers aren't settled. Another state at a charge of +4 isn't counted, since the whole cell rearranged. If it is counted, then by r²SCAN+rVV10's own states, at +4, +2, +1, 0, −1 and −2, the uncounted state at a charge of +4 misses being stable by 3.43 eV."]}, "run_times": {"this_property": ["Our DFT code, r²SCAN single point, 2 runs (14 atoms): 9 s (24 k-points) and 20 s (144 k-points) on 4 vCPUs (AMD EPYC).", "Our DFT code, r²SCAN single point with band energies (14 atoms, 24 k-points, bands at 56 k-points): 12 s on 16 vCPUs (AMD EPYC).", "Our DFT code, r²SCAN single point with band energies, 2 runs (14 atoms): 12 s (81 k-points, bands at 4 k-points) and 13 s (24 k-points, bands at 8 k-points) on 4 vCPUs.", "Our DFT code, HSE06 single point with band energies (14 atoms, 24 k-points, bands at 1 k-point): 96 s on 16 vCPUs (Intel Xeon).", "Our DFT code, r²SCAN DFPT Γ-point phonons, permittivity and Born charges with their ground state (14 atoms, 48 k-points, further k-points of its own for the field's response): 2.6 min on 16 vCPUs (Intel Xeon).", "pydefect, finite-size charge corrections, 44 runs: 1 to 3 s each on 4 vCPUs (AMD EPYC), summing to 93 s.", "Its runs, timed or not, include those on the perfect crystal, and any on an element, but not those behind its hull of competing phases."]}}